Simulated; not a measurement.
{"formula": "K2Pt", "space_group": "Fm-3m", "property": "elastic stiffness", "method": {"name": "r²SCAN, from the stresses under strains of about 1% with the atoms relaxed, at 0 K", "program": "dft", "known_error": "In our tests of r²SCAN on semiconductors and insulators without moments, the bulk modulus was typically 6% from the measured one (167 crystals), and the shear modulus 4%, mostly too high (57)."}, "notes": ["The constants are the independent ones, in Voigt's notation.", "The first three moduli are a polycrystal's, as Hill's means of Reuss's and Voigt's bounds, and they give the sound speeds and the Debye temperature. The hydrostatic bulk modulus is a single crystal's, in the limit of zero pressure. The minimum conductivity is Cahill's estimate of what vibrations alone would carry in the same solid fully disordered, at high temperature, and isn't the crystal's.", "An elastically stable crystal can still have unstable vibrations.", "The values leave out spin–orbit coupling.", "The remaining notes are on the crystal's structure and ground state.", "In an intermetallic compound, boride, carbide or silicide of a transition metal, the gap in r²SCAN can be too wide as well as too narrow.", "With spin–orbit coupling a gap in r²SCAN is usually too narrow, so it needn't be nearer the real one than the gap without."], "structure": {"cell": {"a": 7.547}, "sites": [["K", "8c", 0.25, 0.25, 0.25], ["Pt", "4a", 0, 0, 0]], "relaxed_in": "r²SCAN", "starting_structure": "a calculated one from the Materials Project"}, "values": {"bulk_modulus_GPa": 17.0, "shear_modulus_GPa": 7.8, "young_modulus_GPa": 20.3, "poisson_ratio": 0.3, "elastically_stable": true, "elastic_constants_GPa": {"C11": 30.0, "C12": 10.5, "C44": 6.7}, "density_g_per_cm3": 4.22, "hydrostatic_bulk_modulus_GPa": 17.0, "bulk_modulus_bounds_GPa": [17.0, 17.0], "shear_modulus_bounds_GPa": [7.7, 7.9], "universal_anisotropy_index": 0.14, "bulk_over_shear_modulus": 2.18, "young_moduli_along_x_y_z_GPa": [24.6, 24.6, 24.6], "linear_compressibilities_along_x_y_z_per_TPa": [19.6, 19.6, 19.6], "longitudinal_sound_speed_km_per_s": 2.55, "transverse_sound_speed_km_per_s": 1.36, "mean_sound_speed_km_per_s": 1.52, "debye_temperature_K": 137, "minimum_lattice_thermal_conductivity_W_per_m_K": 0.27}, "ground_state": {"method": "r²SCAN", "program": "dft", "energy_above_hull_meV_per_atom": 139, "magnetic_order": "none"}, "notes_on_the_results": {"notes": ["The remaining notes are on the crystal's structure and ground state.", "An estimate puts this formula's other structure higher. It rests on a stored DFT result in the DFT code's r²SCAN+rVV10, shifted by a fit to the scale of the DFT code's r²SCAN. Only the shift depends on a structure that a learned potential relaxed."]}, "run_times": {"this_property": ["r²SCAN relaxation in a fixed cell for the elastic constants, 2 runs (3 atoms, 6×6×6 k-mesh, 3 steps): 10 s each on 4 vCPUs (AMD EPYC)."]}}